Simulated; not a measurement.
{"formula": "Ag2MgSbS4", "space_group": "I-4", "property": "Mössbauer parameters", "of": {"nucleus": "121Sb"}, "method": {"name": "r²SCAN+rVV10", "program": "dft", "known_error": "In our tests its isomer shifts missed 16 measured ones by 0.5 mm/s on average, and its quadrupole couplings missed 83 measured ones of various elements, three of them Sb's, by 10% in the median."}, "notes": ["The parameters are for atoms at rest. Velocities are for the γ ray of 37.13 keV. The coupling is eQVzz, for the ground level's tabulated quadrupole moment Q of −543 mb (Stone, IAEA, INDC(NDS)-0833, 2021).", "The hyperfine field rests on the calculated magnetic order, leaves out its orbital and dipolar parts, and isn't given as a value. At Sb in Pd₂MnSb it was 15% too large (Phys. Rev. C 13, OSTI 7362589).", "The isomer shift is against InSb, from the density at the nucleus by a straight line that is fitted to the measured shifts of 16 sites. In our tests that line put InSb itself at +0.47 mm/s, and not at zero. How well it ranks similar crystals hasn't been tested.", "Spin–orbit coupling is left out, which can move the gradients at and beside Sb. In our tests it moved some heavy elements' by next to nothing, and Bi's in Bi₂Se₃ by over half.", "The gradients are those of the magnetic state, whose order, uneven filling of the orbitals or slight distortion can give a site a gradient or an asymmetry that the structure's symmetry forbids."], "caution": "The crystal's structure or ground state is in some doubt; see the notes after the results.", "structure": {"cell": {"a": 5.848, "c": 11.333}, "sites": [["Ag", "2a", 0, 0, 0], ["Ag", "2c", 0, 0.5, 0.25], ["Mg", "2b", 0, 0, 0.5], ["Sb", "2d", 0, 0.5, 0.75], ["S", "8g", 0.2414, 0.245, 0.6222]], "relaxed_in": "r²SCAN+rVV10", "starting_structure": "a calculated one from the Alexandria database"}, "values": {"sites": {"Sb": {"isomer_shift_mm_per_s": -4.54, "quadrupole_coupling_mm_per_s": 0.56, "Vzz_1e21_V_per_m2": -1.28, "asymmetry": 0, "Vzz_axis": "along c", "contact_hyperfine_field_T": null}}}, "ground_state": {"method": "r²SCAN+rVV10", "program": "dft", "energy_above_hull_meV_per_atom": 136, "magnetic_order": "ferromagnetic", "kind_of_order_is_decided_in_this_method": false}, "notes_on_the_results": {"notes": ["At Sb the calculation gives a contact hyperfine field of +359.7 T, counted as positive along the crystal's net spin moment.", "By Löwdin's projections, Sb's valence shell holds 1.73 s and 2.35 p electrons, of which the p orbital along the axis of Vzz holds 0.80 electrons, and the two across it 0.78 each on average. These counts move charge from anions to cations, so they compare only between sites with like neighbours, and to about 0.03 electron. In our tests an imbalance of under 0.2 electron followed the gradient poorly. In a few test crystals an s electron was worth about −19 mm/s of shift, and a p electron +1.", "The remaining notes are on the crystal's structure and ground state.", "The magnetic order is undecided, since no order with opposed spins was tried. DFT often gives a metal weak moments that the real one lacks, so this one's may not be real."]}, "run_times": {"this_property": ["r²SCAN+rVV10 single point with electric field gradients, 2 runs (8 atoms, spin-polarised): 31 s (972 k-points) and 77 s (2,000 k-points) on 16 vCPUs (AMD EPYC).", "r²SCAN+rVV10 single point (8 atoms, 432 k-points, spin-polarised): 32 s on 16 vCPUs (AMD EPYC).", "Together these used 37 vCPU-minutes."]}}